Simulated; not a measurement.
{"formula": "Ca4GaBi", "space_group": "C2/c", "property": "relaxed structure and formation energy", "method": {"name": "r²SCAN", "program": "our DFT code", "known_error": "On alloys and other crystals with few anions or none in our tests, it missed measured formation enthalpies by 0.05 eV per atom and volumes by 1.5% on average. Its competing phases and elements may have used any of our builds. Put on one zero, their energies agreed within 0.13 meV per atom in nine of ten, but about one magnetic run in fifty ended in another state."}, "notes": ["A learned potential took the relaxation's first steps, and DFT finished it. No distortion of lower symmetry was looked for, except any that an order of spins or orbitals brings, so the crystal may be unstable against one.", "The values with spin–orbit coupling rest on a further run, with no atom moved and the spins started along c. All the others leave it out. In our tests on six compounds, our DFT code and VASP differed by 0.01 eV per atom on average in the coupling's effect on the formation energy.", "The hull is built from a list of measured and predicted phases of these elements, in the same method. Most of those were relaxed by a learned potential and then loosely by DFT, which in a few left the potential's cell as it was.", "Without spin–orbit coupling, which lowers free atoms of Tl, Pb, Bi and Po, the cohesive energy is too high.", "The states at the Fermi level are averaged over about 0.1 eV.", "A label such as Ca1 counts that element's sites, in the structure's order.", "The formation energy is relative to fcc Ca, α-Ga and rhombohedral Bi.", "Our list of phases has no other structure of this formula, so none was compared."], "caution": "Some of these results are doubtful; see the notes after them.", "values": {"formation_energy_eV_per_atom": -0.618, "energy_above_hull_meV_per_atom": 56, "cohesive_energy_eV_per_atom": 2.86, "band_gap_eV": 0.0, "states_at_fermi_level_per_eV_per_atom": 0.18, "unenhanced_sommerfeld_coefficient_mJ_per_K2_per_mol_of_atoms": 0.42, "density_g_per_cm3": 3.66, "volume_Å3_per_atom": 33.16, "magnetic_order": "ferromagnetic", "kind_of_order_is_decided_in_this_method": false, "net_moment_μB_per_formula_unit": 1.0, "formation_energy_with_spin_orbit_eV_per_atom": -0.605, "band_gap_with_spin_orbit_eV": 0.0, "states_at_fermi_level_with_spin_orbit_per_eV_per_atom": 0.18, "dimensions_of_bonding": 3, "is_polar": false, "nearest_neighbours_Å": {"Ca–Ga": 3.07, "Ca–Bi": 3.3}, "neighbours": {"Ca1": "2 Ga at 3.10 and 3.13 Å, 2 Bi at 3.35 and 3.37 Å and 8 Ca at 3.63 to 4.00 Å", "Ca2": "2 Ga at 3.07 and 3.11 Å, 2 Bi at 3.30 and 3.39 Å and 8 Ca at 3.63 to 4.00 Å", "Ga": "8 Ca at 3.07 to 3.13 Å", "Bi": "8 Ca at 3.30 to 3.39 Å"}, "shortest_distances_of_other_pairs_Å": {"Ga–Ga": 3.34}, "lowest_mixture_of_other_formulas": [{"formula": "Ca28Ga11", "space_group": "Imm2", "share_of_atoms": 0.448, "formation_energy_eV_per_atom": -0.362, "structure_is_from": "the Materials Project"}, {"formula": "Ca5Bi3", "space_group": "Pnma", "share_of_atoms": 0.391, "formation_energy_eV_per_atom": -1.042, "structure_is_from": "the Materials Project"}, {"formula": "Ca5Ga2Bi", "space_group": "I4/mcm", "share_of_atoms": 0.161, "formation_energy_eV_per_atom": -0.644, "structure_is_from": "Alexandria"}], "energy_above_that_mixture_meV_per_atom": 56}, "structure": {"cell": {"a": 9.75, "b": 14.113, "c": 6.686, "beta": 120.11}, "sites": [["Ca", "8f", 0.117, 0.1728, 0.0881], ["Ca", "8f", 0.2103, 0.4373, 0.2915], ["Ga", "4e", 0, 0.0008, 0.25], ["Bi", "4e", 0, 0.6349, 0.25]], "relaxed_in": "r²SCAN", "before_relaxation": {"source": "a calculated one from the Alexandria database", "space_group": "C2/c", "cell": {"a": 9.804, "b": 14.125, "c": 6.788, "beta": 120.49}, "sites": [["Ca", "8f", 0.1161, 0.1721, 0.0872], ["Ca", "8f", 0.2105, 0.4371, 0.2908], ["Ga", "4e", 0, 0.0015, 0.25], ["Bi", "4e", 0, 0.6364, 0.25]]}}, "notes_on_the_results": {"notes": ["The magnetic order is undecided, since a rougher run with opposed spins, which are slight within the atomic spheres, ended near or below parallel spins and wasn't followed up. DFT often gives a metal weak moments that the real one lacks, so this one's may not be real.", "It has no gap, as the valence and conduction bands overlap, by at least 0.60 eV.", "With spin–orbit coupling it has no gap, as the valence and conduction bands, of both spins together, overlap by at least 0.47 eV. Without it there is none, as they overlap by at least 0.54 eV. The two overlaps come from different k-points, so a change in them needn't all be the coupling's."]}, "run_times": {"relaxation_and_ground_state": ["The learned potential PET-MAD, first guess at the structure, which DFT may not use (12 atoms): 21 s on 4 vCPUs (AMD EPYC).", "Our DFT code, r²SCAN single point, 2 runs (12 atoms): 14 s (90 k-points, light settings) and 25 s (24 k-points, spin-polarised) on 4 vCPUs (AMD EPYC).", "Our DFT code, r²SCAN single point, 10 runs (12 atoms): from 12 s to 45 s (both of those: 90 k-points, spin-polarised, light settings) on 16 vCPUs (AMD EPYC), summing to 3.9 min.", "Our DFT code, r²SCAN relaxation, 4 runs (12 atoms): from 16 s (105 k-points, 4 steps) to 28 s (96 k-points, spin-polarised, 5 steps) on 16 vCPUs (AMD EPYC), summing to 87 s.", "Our DFT code, r²SCAN single point with band energies, 3 runs (12 atoms, 240 k-points, spin-polarised): from 41 s (bands at 19 k-points) to 69 s (bands at 188 k-points) on 16 vCPUs (AMD EPYC), summing to 2.5 min.", "Our DFT code, r²SCAN single point with density of states (12 atoms, 48 k-points, 384-point k-mesh for the density of states, spin-polarised): 39 s on 16 vCPUs (AMD EPYC).", "Our DFT code, r²SCAN+SOC single point with density of states (12 atoms, 48 k-points, 384-point k-mesh for the density of states): 89 s on 16 vCPUs (AMD EPYC).", "Our DFT code, r²SCAN+SOC single point with band energies (12 atoms, 48 k-points, bands at 16 k-points): 46 s on 16 vCPUs (AMD EPYC).", "Together these used 2.9 vCPU-hours."]}}